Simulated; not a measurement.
{"formula": "PdF4", "space_group": "Fdd2", "property": "point defect", "of": {"defect": "O on F's site", "site": ["F", "16b", 0.1144, 0.0915, 0.2589]}, "method": {"name": "DD-RSH-CAM supercell at one k-point, with the atoms held where r²SCAN left them after a search in PBEsol, and corrected for its size, with a higher spin's energy counted from its closed shell's by a second code", "program": "VASP 6.6.1, with our DFT code for the band gap and the permittivities, our DFT code for the energy of a higher spin against its closed shell, and pydefect 0.10.1 for the correction", "known_error": "Four deep acceptors' levels were 0.4 to 1.2 eV deeper than measured. None of those checks against measurement had a state whose energy was counted from its closed shell's by a second code, as one is here."}, "notes": ["Charges from +1 to −1 were calculated, in a supercell of 80 atoms whose images lie 10.8 Å apart. There, at one mean-value k-point, away from Γ, VASP relaxed nine defect structures with PBEsol, and then, with r²SCAN, the best at each charge that the defect held. A relaxation stops, often at its first step in the second functional, once it is predicted to gain under 4 meV more in the first or 8 meV in the second, and that gain is counted. One that runs out of steps may have up to 50 meV left. The size correction (after Kumagai and Oba) uses a static permittivity of 3.6 to 5.6 by axis. Of two sites it is on the one that is lowest at a charge of −1, by 1.02 eV in PBEsol. Its other charges were started only there, and on another site its levels may differ.", "VASP then ran DD-RSH-CAM on three of the defect's structures and on the perfect cell, with the atoms held. Those are the states that were stable in r²SCAN or might become so, and the hybrid hasn't tested any other charge. The valence-band top is the perfect cell's highest level, moved by r²SCAN's step from its k-point to the true top, and the gap of 5.5 eV is DD-RSH-CAM's by our DFT code. DD-RSH-CAM's share of exact exchange falls from 100% at short range to 25% at long range, which is the inverse of the crystal's electronic permittivity, and is half way between at 0.4 Å. Where a band edge is made of d levels whose shell isn't full, DD-RSH-CAM's gap can be far too wide: by 1 to 3 eV in the monoxides from MnO to NiO (Liu et al., 2020, J. Phys.: Condens. Matter 32, 015502). In our tests it is 0.7 eV too wide in TiO₂, whose shell is empty, and in LiCoO₂, whose cobalt has no moment, it is 6.5 eV where HSE06 gives 4.2.", "The remaining notes are on the crystal's structure and ground state.", "In our tests on compounds of Rh, Ir, Pd, Pt or Au with oxygen or a halogen, the gap in r²SCAN was typically 30 to 50% narrower than HSE06's, which may itself be too wide."], "caution": "Some of these results are doubtful; see the notes after them.", "structure": {"cell": {"a": 9.16, "b": 9.426, "c": 5.794}, "sites": [["Pd", "8a", 0, 0, 0], ["F", "16b", 0.1132, 0.0895, 0.7807], ["F", "16b", 0.1144, 0.0915, 0.2589]], "relaxed_in": "r²SCAN", "starting_structure": "a measured one from the Crystallography Open Database"}, "values": {"host_band_gap_eV": 5.52, "stable_charges": [0, -1], "transition_levels": [{"charges": "0/-1", "above_valence_band_eV": 4.56, "below_conduction_band_eV": 0.96}]}, "ground_state": {"method": "r²SCAN", "program": "our DFT code", "energy_above_hull_meV_per_atom": 0, "magnetic_order": "none"}, "notes_on_the_results": {"notes": ["As the Fermi level rises through the gap, the defect's charge goes from 0 to −1. (0/−1) lies 4.56 eV above the valence-band top and 0.96 eV below the conduction-band bottom. No positive state was found to be stable in the gap.", "At a charge of −1, with two unpaired electrons and 81% of the atoms' spin on one O and one Pd, it has 2 Pd at 1.86 to 1.90 Å, where F had 2 Pd at 1.94 to 2.02 Å. At a charge of 0, with one unpaired electron and 84% of the atoms' spin on one O, it has 2 Pd at 1.89 to 1.94 Å, where F had 2 Pd at 1.94 to 2.02 Å.", "Where a closed shell's last filled and first empty orbitals lay close in energy and were at least partly localised, our DFT code relaxed it in r²SCAN both without spin and as a triplet. For the charge of −1, where they lay 0.07 eV apart, the triplet lies 0.08 eV higher than the closed shell. So the spin at −1 is unsure in r²SCAN. Our DFT code then ran DD-RSH-CAM on both spins, each held at its own structure in r²SCAN. The higher spin's energy is VASP's for the closed shell plus our DFT code's difference, and its atoms' spins are our DFT code's, by Hirshfeld's partition. In DD-RSH-CAM the triplet at −1 is 0.47 eV lower than the closed shell, and takes its place. No state with opposed spins and no net moment was sought.", "At a charge of −1, DD-RSH-CAM leaves a force of 2.1 eV/Å, net of any in the perfect cell, on an atom, so that state might gain up to some tenths of an eV by relaxing.", "Each charge's spin was chosen at a k-point that splits degenerate levels, and in PBEsol unless another came close there or a triplet was run as above, so a higher one may be the true one. Only the nearest neighbours are listed, so longer bonds may be left out."]}, "run_times": {"this_property": ["Our DFT code, r²SCAN DFPT permittivity and Born charges with their ground state (10 atoms, 6×6×6 k-mesh, further k-points of its own for the field's response): 18 s on 16 vCPUs (AMD EPYC).", "Our DFT code, RPA@r²SCAN dielectric matrix at one q-point with its ground state (10 atoms, 4 k-points, 1,122 empty bands, 150 eV screening cutoff): 33 s on 16 vCPUs (AMD EPYC).", "Our DFT code, DD-RSH-CAM single point (10 atoms, 5×5×5 k-mesh): 30 s on 16 vCPUs (AMD EPYC).", "Our DFT code, DD-RSH-CAM's screened stand-in single point with band energies (10 atoms, 5×5×5 k-mesh, bands at 3 k-points): 80 s on 16 vCPUs (AMD EPYC).", "Our DFT code, r²SCAN single point (10 atoms, 72 k-points): 7 s on 4 vCPUs (AMD EPYC).", "Our DFT code, HSE06 single point with band energies (10 atoms, 5×5×5 k-mesh, bands at 3 k-points): 62 s on 16 vCPUs (AMD EPYC).", "Our DFT code, r²SCAN single point with band energies (10 atoms, 189 k-points, bands at 4 k-points): 12 s on 4 vCPUs (AMD EPYC).", "Our DFT code, r²SCAN DFPT Γ-point phonons, permittivity and Born charges with their ground state (10 atoms, 6×6×6 k-mesh, further k-points of its own for the field's response): 29 s on 16 vCPUs (AMD EPYC).", "pydefect, finite-size charge corrections, 13 runs: 2 to 4 s each on 4 vCPUs, summing to 28 s.", "Our DFT code, r²SCAN relaxation of a supercell's atoms, to compare its spins, 2 runs (80 atoms, 1 k-point): 2.2 min (4 steps) and 31 min (spin-polarised, 9 steps) on 4 vCPUs (Intel Xeon).", "Our DFT code, DD-RSH-CAM single point of a supercell, to compare its spins, 2 runs (80 atoms, 1 k-point): 3.8 min and 8.1 min (spin-polarised) on 4 vCPUs (Intel Xeon).", "Its runs, timed or not, include those on the perfect crystal, and the semilocal search for the defect's structures."]}}